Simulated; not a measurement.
{"formula": "ScAl3C3", "space_group": "P6_3/mmc", "property": "point defect", "of": {"defect": "Mg on Sc's site"}, "method": {"name": "HSE06 supercell at one k-point, with the atoms held where r²SCAN left them after a search in PBEsol, and corrected for its size", "program": "VASP 6.6.1, with our DFT code for the band gap and the permittivities, and pydefect 0.10.1 for the correction", "known_error": "Only two deep acceptors' levels were checked, which were 0.06 and 0.13 eV deeper than measured."}, "notes": ["Only the nearest neighbours are listed, so longer bonds may be left out.", "A shallow level's depth isn't the hybrid's own, since the model takes its mass and permittivity from the study in r²SCAN.", "The remaining notes are on the crystal's structure and ground state.", "In an intermetallic compound, boride, carbide or silicide of a transition metal, the gap in r²SCAN can be too wide as well as too narrow."], "caution": "Some of these results are doubtful; see the notes after them.", "structure": {"cell": {"a": 3.346, "c": 16.722}, "sites": [["Sc", "2a", 0, 0, 0], ["Al", "2c", "1/3", "2/3", 0.25], ["Al", "4f", "1/3", "2/3", 0.6295], ["C", "2d", "1/3", "2/3", 0.75], ["C", "4f", "1/3", "2/3", 0.0869]], "relaxed_in": "r²SCAN", "starting_structure": "a measured one from the Crystallography Open Database"}, "values": {"host_band_gap_eV": 0.74, "stable_charges": [0, -1], "transition_levels": [{"charges": "0/-1", "above_valence_band_eV": 0.0, "below_conduction_band_eV": 0.74, "kind": "shallow acceptor"}]}, "ground_state": {"method": "r²SCAN", "program": "our DFT code", "energy_above_hull_meV_per_atom": 0, "magnetic_order": "none"}, "notes_on_the_results": {"notes": ["Charges from +1 to −1 were calculated, in a supercell of 126 atoms whose images lie 10.0 Å apart. There, at one mean-value k-point, away from Γ, VASP relaxed six defect structures with PBEsol, and then, with r²SCAN, the best at each charge that the defect held. A relaxation stops, often at its first step in the second functional, once it is predicted to gain under 4 meV more in the first or 8 meV in the second, and that gain is counted. One that runs out of steps may have up to 50 meV left. The size correction (after Kumagai and Oba) uses a static permittivity of 22 to over 200 by axis.", "VASP then ran HSE06 on two of the defect's structures and on the perfect cell, with the atoms held. Those are the states that were stable in r²SCAN or might become so, and the hybrid hasn't tested any other charge. The valence-band top is the perfect cell's highest level, moved by r²SCAN's step from its k-point to the true top, and the gap of 0.7 eV is HSE06's by our DFT code.", "As the Fermi level rises through the gap, the defect's charge goes from 0 to −1. (0/−1) is shallow: no deeper state of its hole was found, and a hydrogen-like model with a calculated band mass of 0.34 free-electron masses binds it by under 0.01 eV. No positive state was found to be stable in the gap.", "Counting from the valence-band top, the study from r²SCAN's energies, in the same gap, has (0/−1) shallow, under 0.01 eV from the valence-band top by a hydrogen-like model.", "At a charge of −1, it has 6 C at 2.49 Å and 6 Al at 2.87 Å, where Sc had 6 C at 2.42 Å and 6 Al at 2.90 Å.", "In HSE06 some of the charge is in a band at a charge of 0, so that state is left out.", "These further numbers aren't settled. A state at a charge of 0 isn't counted, since some of the charge is in a band. If it is counted, then by HSE06's own states, at 0 and −1, (0/−1) lies 0.45 eV inside the valence band. The energy of so spread a hole depends on the cell. At its one k-point, the perfect crystal's highest filled level lies 0.60 eV below the valence-band top, and the hole gains up to 0.09 eV by exchange with itself."]}, "run_times": {"this_property": ["Our DFT code, r²SCAN single point (14 atoms, 98 k-points): 6 s on 4 vCPUs (AMD EPYC).", "Our DFT code, HSE06 single point (14 atoms, 128 k-points): 22 s on 16 vCPUs (AMD EPYC).", "Our DFT code, r²SCAN single point with band energies (14 atoms, 162 k-points, bands at 4 k-points): 6 s on 4 vCPUs (AMD EPYC).", "Our DFT code, r²SCAN DFPT Γ-point phonons, permittivity and Born charges with their ground state (14 atoms, 128 k-points, 363-point k-mesh for the density and further k-points of its own for the field's response): 25 s on 16 vCPUs (AMD EPYC).", "Our DFT code, r²SCAN DFPT Γ-point phonons with their ground state (14 atoms, 507 k-points): 32 s on 16 vCPUs (AMD EPYC).", "pydefect, finite-size charge corrections, 7 runs: 2 to 5 s each on 4 vCPUs, summing to 27 s.", "Its runs, timed or not, include those on the perfect crystal, and the semilocal search for the defect's structures."]}}